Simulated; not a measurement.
{"formula": "BiMgSe2I", "space_group": "C2/m", "property": "refractive index and optical absorption", "method": {"name": "r²SCAN with spin–orbit coupling, by independent particles, with the shift that would give HSE06's gap without the coupling, and without excitons, local fields or phonons", "program": "dft", "known_error": "In our tests it missed 15 measured gaps of compounds of Tl, Pb or Bi by 0.4 eV on average, mostly too low, and eight refractive indices were 4% too high."}, "notes": ["Each transition is smeared by 0.1 eV, which limits how well an onset is placed.", "The remaining notes are on the crystal's structure and ground state.", "Without spin–orbit coupling, the gap in r²SCAN+rVV10 of a compound of Pb, Bi or Po can be far wider than the real one, as it is in PbTe and Bi₂Te₃.", "With spin–orbit coupling a gap in r²SCAN+rVV10 is usually too narrow, so it needn't be nearer the real one than the gap without."], "caution": "Some of these results are doubtful; see the notes after them.", "structure": {"cell": {"a": 13.421, "b": 4.116, "c": 10.134, "beta": 91.46}, "sites": [["Bi", "4i", 0.2901, 0, 0.1898], ["Mg", "2a", 0, 0, 0], ["Mg", "2c", 0, 0, 0.5], ["Se", "4i", 0.0719, 0, 0.756], ["Se", "4i", 0.3629, 0, 0.943], ["I", "4i", 0.3629, 0, 0.5719]], "relaxed_in": "r²SCAN+rVV10", "starting_structure": "a calculated one, made by putting other elements into a structure from the Materials Project or the Crystallography Open Database and relaxing it with the learned potential PET-OMat"}, "values": {"refractive_index_at_long_wavelengths": 2.99, "electronic_permittivity": 8.93, "refractive_index_at_589_nm": 3.59, "refractive_index_at_589_nm_by_polarisation": {"at 38° from c": 3.25, "at 40° from a": 3.65, "along b": 3.87}, "birefringence_at_long_wavelengths": 0.346, "birefringence_at_589_nm": 0.62, "abbe_number": null, "onset_of_direct_absorption_at_1_per_μm_eV": 1.79, "onset_above_band_gap_eV": 0.01, "onset_of_direct_absorption_at_10_per_μm_eV": 2.16, "direct_absorption_at_589_nm_per_μm": 9.2, "efficiency_of_an_ideal_solar_cell_0.5_μm_thick_by_direct_absorption_percent": 26.9}, "ground_state": {"method": "r²SCAN+rVV10", "program": "dft", "energy_above_hull_meV_per_atom": 0, "magnetic_order": "none"}, "notes_on_the_results": {"notes": ["Every transition is moved up by 0.32 eV, which without the coupling would make the least direct gap 2.37 eV, as in HSE06. The coupling narrows r²SCAN's least direct gap by 0.59 eV, to 1.47 eV, which the shift makes 1.79 eV. It narrows r²SCAN's band gap by 0.59 eV, and the same change turns the 2.37 eV in HSE06 into 1.78 eV.", "The absorption at 589 nm is rough: near that height above the edge, a sum on this k-mesh without the coupling is up to 20% off the converged absorption. The absorption that is given below without the coupling is the converged one.", "Some polarisation reaches 1 per μm at 1.79 eV, and at 1.95 eV all of them do, a spread of 0.16 eV. The first polarisation lies along b and the last at 43° from c, 90° apart.", "Up to 9 eV, the mean ε₂, smoothed by 0.1 eV, has peaks of 10 at 3.4 eV, 12 at 4.5 eV and 6.3 at 8.0 eV.", "Light of 589 nm lies above the direct gap, so the index there is the real part of a complex one, which we haven't tested and which can change fast with the wavelength. The mean index rises by 0.0092 from 656 to 486 nm, for an Abbe number of 280.8, which doesn't count, since the crystal absorbs at or near those wavelengths.", "Sunlight (AM1.5G) offers 20.3 mA/cm² above the band gap of 1.78 eV, of which a film 500 nm thick on a mirror, with no reflection at its front, absorbs 19.8. With only the radiative loss of a perfect absorber with that gap, a film's efficiency would be 26.9%.", "Without the coupling, by the same functional and shift, absorption would reach 1 per μm at 2.40 eV, which is 0.03 eV above its band gap of 2.37 eV; the spread between polarisations would be 0.22 eV; the index at 589 nm would be 3.27; a film's efficiency would be 14.0%."]}, "run_times": {"this_property": ["r²SCAN single point, 2 runs (10 atoms): 13 s (40 k-points) and 28 s (144 k-points) on 4 vCPUs (Intel Xeon).", "r²SCAN single point with band energies (10 atoms, 40 k-points, bands at 78 k-points): 5 s on 16 vCPUs (AMD EPYC).", "r²SCAN single point with band energies, 2 runs (10 atoms, 40 k-points): 18 s (bands at 20 k-points) and 24 s (bands at 35 k-points) on 4 vCPUs (Intel Xeon).", "HSE06 single point with band energies (10 atoms, 48 k-points, bands at 5 k-points): 47 s on 16 vCPUs (Intel Xeon).", "r²SCAN+SOC single point with band energies (10 atoms, 40 k-points, with a search for the band edges over many further k-points): 28 s on 16 vCPUs (Intel Xeon).", "r²SCAN+SOC single point with independent-particle optics (10 atoms, 48 k-points, 1,296-point k-mesh for the optics, 250 bands): 14 min on 16 vCPUs (Intel Xeon).", "r²SCAN single point with independent-particle optics (10 atoms, 48 k-points, 1,296-point k-mesh for the optics, 125 bands): 62 s on 16 vCPUs (Intel Xeon).", "r²SCAN single point with independent-particle optics (10 atoms, 81 k-points, 125 bands, k·p interpolation between the k-points): 77 s on 4 vCPUs (Intel Xeon).", "Together these used 4.6 vCPU-hours."]}}